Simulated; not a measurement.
{"formula": "Te2SeO7", "space_group": "Pmn2_1", "property": "orbital make-up of the electronic states", "method": {"name": "r²SCAN+rVV10, with Löwdin's projections of the states", "program": "our DFT code", "known_error": "In our tests on 61 crystals, our DFT code and VASP agreed within 0.05 eV on a centre and 1 point on a share nine times in ten, but another choice of orbitals often changes a share by 10 to 60% of itself, and typically moves a centre by 0.1 eV, or by 0.3 for an early metal's d and 0.7 for a metal's p."}, "notes": ["Our DFT code projects the states on free atoms' orbitals, made orthogonal by Löwdin's method, and our own script averages over energy, so counts and shares are approximate.", "A shell's centre is the mean energy of the middle 80% of its filled states, over all its element's atoms, and its marks are the means around their 10% and 90% points. Its count includes its share of the bonds, so a formally empty shell has one too.", "What a shell has below the lowest energy that is counted, as in the 2s bands of N, O and F, is left out, so its count can be short.", "Energies are from the valence-band top, and states are counted down to −12 eV, or −17 for Te 5s. A shell may have gaps between its marks, so its centre is a mean and needn't be a level. Weight in a distant band can pull a mark far out, and the centre too.", "The shares of the highest filled and the lowest empty state are means over any states that are degenerate with them. Those within 0.3 eV can differ, since a flatter band nearby can outweigh that state.", "The rest of the states lies in shells that aren't named, such as most elements' outer s, or in no orbital, as between the atoms.", "These states are calculated without spin–orbit coupling, which would split Se 4p and Te 5p.", "The remaining notes are on the crystal's structure and ground state.", "The gap in r²SCAN+rVV10 is typically 20 to 30% too narrow, by our tests."], "structure": {"cell": {"a": 8.576, "b": 7.372, "c": 4.768}, "sites": [["Te", "4b", 0.2062, 0.1709, 0], ["Se", "2a", 0, 0.4594, 0.4315], ["O", "2a", 0, 0.103, 0.1293], ["O", "2a", 0, 0.3027, 0.6792], ["O", "2a", 0, 0.6649, 0.5562], ["O", "4b", 0.1588, 0.431, 0.2363], ["O", "4b", 0.2146, 0.9166, 0.8469]], "relaxed_in": "r²SCAN+rVV10", "starting_structure": "a calculated one from the Open Quantum Materials Database"}, "values": {"filled_shells": {"Te 5s": {"electrons_per_atom": 1.5, "centre_eV": -8.31, "lower_mark_eV": -12.0, "upper_mark_eV": -0.8}, "Te 5p": {"electrons_per_atom": 1.8, "centre_eV": -4.91, "lower_mark_eV": -8.0, "upper_mark_eV": -1.4}, "Se 4p": {"electrons_per_atom": 1.4, "centre_eV": -5.99, "lower_mark_eV": -7.2, "upper_mark_eV": -3.5}, "O 2p": {"electrons_per_atom": 4.9, "centre_eV": -3.05, "lower_mark_eV": -7.1, "upper_mark_eV": -1.1}}, "shares_within_0.3_eV_of_the_valence_band_top_percent": {"O 2p": 73, "Te 5s": 14, "Te 5p": 11, "the rest": 2}, "shares_within_0.3_eV_of_the_conduction_band_bottom_percent": {"Te 5p": 43, "O 2p": 29, "Se 4p": 2, "Te 5s": 1, "the rest": 26}, "shares_of_the_highest_filled_state_percent": {"O 2p": 74, "Te 5s": 14, "Te 5p": 10, "the rest": 2}, "shares_of_the_lowest_empty_state_percent": {"Te 5p": 43, "O 2p": 27, "Te 5s": 1, "Se 4p": 1, "the rest": 27}}, "ground_state": {"method": "r²SCAN+rVV10", "program": "our DFT code", "energy_above_hull_meV_per_atom": 37, "magnetic_order": "none"}, "run_times": {"this_property": ["Our DFT code, r²SCAN+rVV10 single point with density of states (20 atoms, 72 k-points, 672-point k-mesh for the density of states): 58 s on 16 vCPUs (AMD EPYC)."]}}